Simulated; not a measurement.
{"formula": "CsAgYCl6", "space_group": "C2", "property": "magnetic ground state among collinear orders", "method": {"name": "r²SCAN+rVV10", "program": "dft", "known_error": "On insulators without a U in our tests, it told rightly whether a magnet has a net moment or is an antiferromagnet in 124 of 135, missed measured ordered moments by 0.4 μB on average, and gave an order to 9 of 22 that really have none. Its competing phases and elements may have used any of our builds. Put on one zero, their energies agreed within 0.13 meV per atom in nine of ten, but about one magnetic run in fifty ended in another state."}, "notes": ["The moments are spins alone, and a site's is that within a sphere whose radius is about 0.4 of its atom's shortest bond.", "A label such as Cl1 counts that element's sites, in the structure's order.", "Without a U, the gap in r²SCAN+rVV10 of a compound with moments on an open d shell can be several times too narrow."], "caution": "Some of these results are doubtful; see the notes after them.", "values": {"magnetic_order": "antiferromagnetic", "kind_of_order_is_decided_in_this_method": false, "net_moment_μB_per_formula_unit": 0.0, "site_moments_μB": {"Ag": [0.4, -0.4], "Cl1": [0.13, -0.13], "Cl3": [0.11, -0.11]}, "list_of_orders": [{"order": "the ground state's order (spins opposed in none of the Ag–Ag pairs at 6.60 Å and all at 7.75 Å)", "energy_meV_per_magnetic_atom": -0.4}, {"order": "spins opposed in half of the Ag–Ag pairs at 6.60 Å and none at 7.75 Å", "energy_meV_per_magnetic_atom": -0.3}, {"order": "spins opposed in half of the Ag–Ag pairs at 6.60 Å and all at 7.75 Å", "energy_meV_per_magnetic_atom": 0.0}, {"order": "spins opposed in all of the Ag–Ag pairs at 6.60 Å and all at 7.75 Å", "energy_meV_per_magnetic_atom": 0.0}, {"order": "parallel spins", "energy_meV_per_magnetic_atom": 0}]}, "structure": {"cell": {"a": 7.058, "b": 11.143, "c": 7.749, "beta": 94.61}, "sites": [["Cs", "2a", 0, 0, 0], ["Ag", "2b", 0, 0.3068, 0.5], ["Y", "2b", 0, 0.6554, 0.5], ["Cl", "4c", 0.1299, 0.467, 0.6931], ["Cl", "4c", 0.1813, 0.7877, 0.729], ["Cl", "4c", 0.1866, 0.1536, 0.672]], "relaxed_in": "r²SCAN+rVV10", "starting_structure": "a calculated one from the Alexandria database"}, "ground_state": {"method": "r²SCAN+rVV10", "program": "dft", "energy_above_hull_meV_per_atom": 85}, "notes_on_the_results": {"notes": ["By their coarse meshes of k-points, the list's energies can be several meV off.", "The lowest orders that were compared lie within 1 meV per magnetic atom of each other, so in this method the crystal would order only below about 10 K, if at all, unless other pairs of spins couple more strongly.", "The magnetic order is undecided, since the lowest states are too close to rank with confidence. One of them has a net moment of 1.0 μB per formula unit, and the values are for another. Spins are parallel out to 7.06 Å, and opposed in all of the Ag–Ag pairs at 7.75 Å and in all at 9.96 Å. The spins form alternating (001) layers, 7.7 Å apart. With its spins parallel, the net moment is 1.00 μB per formula unit, which counts the spin outside the spheres too.", "This is the lowest state found from seven collinear starts. The list's distances and energies, per Ag, are from rougher runs with fewer k-points, on the structure relaxed from parallel spins. With the full k-points, and relaxed only where that promised a gain, this state lies 0.4 meV per Ag below parallel spins. Relaxing this order promised next to no gain, so its structure is the one to which the parallel start relaxed. The gap depends on the order: in r²SCAN+rVV10 and on the same k-points, another state, with a net moment of 1.0 μB per formula unit, has a gap that is 0.06 eV narrower. In the rougher runs, an opposed order at 0.0 meV per Ag has a gap in r²SCAN+rVV10 that is 0.11 eV wider than parallel spins'. The list leaves out further states, from +0.4 up."]}}